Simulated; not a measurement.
{"material": "amorphous La₂O₃", "defect": "Ti in place of La", "method": "These results are calculated by density functional theory, in the hybrid HSE06 unless a key names another functional. The film is modelled by 6 periodic cells, with no surface, which were chosen from 9 for a low energy and a wide gap. First the learned potential PET-MAD-S 1.6 quenched them from the melt at about 400 K/ps, with springs to keep hot anions from pairing. r²SCAN then aged each by keeping whichever of over 100 local disturbances lowered it, and r²SCAN+rVV10 relaxed it to zero stress. Plain r²SCAN then relaxed its atoms once more. Each site is a random La atom of a cell. The film only relaxes about the defect, and isn't melted or annealed with it, so an impurity that was there during growth may be bonded otherwise. Our plane-wave PAW DFT code relaxed each charge at fixed volume and spin, first in r²SCAN (500 eV) from distorted starts and from the neighbouring charges' structures, and then in HSE06 (450 eV) from the best of those, at Γ. Spin–orbit coupling and zero-point motion are left out. Charged cells have Kumagai and Oba's correction, and vertical levels that of Gake et al., both in our own code, with the film's dielectric constants from perturbation theory in r²SCAN, at Γ in one to three of its cells.", "known_error": "In our tests, mostly on vacancies, H and main-group guests in oxides and nitrides, a site's thermodynamic level in HSE06 moved by 0.05 eV in VASP at the same structures (root mean square), by 0.2 in a cell four times as large, and by 0.2 with 60% more starts, which moved a mean of six sites by 0.1. Most hardly moved, and a few by 1 eV or more. Those starts moved HSE06's vertical levels by 0.4 eV, and formation energies in both HSE06 and r²SCAN by 0.2, apart from two sites in Si₃N₄. Where we compared them, HSE06's gaps of such cells lay from about 1.5 eV under measured ones (SiO₂ and AlN) to about 1 over (Nb₂O₅), so whether a level near an edge is in a real film's gap isn't settled.", "check_against_measurements": "In HSE06, eleven vertical levels in amorphous oxides were 0.9 eV from measured absorption, photoemission and detrapping energies (root mean square), which misses our bar of 0.6, though an absorption also has the attraction that these leave out. The error in a change was 1.2 eV, against 2.1 for predicting none. HSE06's thermodynamic levels in two silicate glasses failed against redox potentials in melts: under 80% of pairs were in order, and changes were worse than predicting none. A melt compensates each charge and these cells don't, and the errors follow the defect's charge, by about 1 eV for each unit.", "definitions": "A level is the Fermi level at which two relaxed charges are equal in energy, whatever barrier lies between them. A vertical level keeps the atoms of its first charge, and has no attraction between electron and hole. Each method's edges are its own highest filled and lowest empty levels of the same cell with nothing added. They can be tail states, and they and the film's own traps can lie on the miscoordinated atoms that a fast quench leaves. U is the level at which a charge gains an electron less that at which it loses one. It is given only at sites where every carrier is on or beside the defect, and the spin on the Ti changes in both steps with no bond between anions made or broken, so its mean needn't be the difference of the mean levels. A carrier counts as spread if under about half of it lies in a sphere of 15 atoms' volume. So small a cell can't hold a shallow, hydrogen-like state. A state with no unpaired electron is spin-restricted. Each method has its own state of each charge, which is the lowest that it found, except that one with a spread carrier has to be 0.7 eV lower to count, and one with a carrier trapped elsewhere 0.5 eV. Charges that weren't tried can be lower, as the film itself can trap further carriers. A bond is any contact within 0.45 Å of the covalent radii's sum that no third atom bridges at over 80°. Formation energies have the Fermi level at the method's own valence edge, and exchange atoms with ω-Ti and double hcp La. They leave out what the glass itself gained, where undoing the defect shows a gain. If the Ti held all the change, its formal valence would be the charge plus 3. An atom's spin or share is that in its Voronoi cell.", "charges_tried": ["+1", "0", "−1"], "site": "1 of 6", "place_angstrom": [7.64, 1.15, 1.41], "bonds_of_the_La_that_was_there_in_r2scan": "O at 2.23, O at 2.37, O at 2.46, O at 2.49, O at 2.52, O at 3.06 Å", "the_host_cells_atoms_by_number_of_bonds_in_r2scan": {"La": {"5": 2, "6": 22, "7": 17, "8": 1}, "O": {"3": 2, "4": 44, "5": 15, "6": 2}}, "structure_before_relaxing_made_from_the_r2scan_host": {"lattice_angstrom": [[12.027, 0.23, 0.23], [0.225, 12.414, -0.317], [0.245, -0.328, 12.133]], "positions_angstrom": {"La1": [8.21, 11.82, 6.51], "La2": [6.06, 0.1, 10.28], "La3": [2.31, 11.12, 9.7], "La4": [4.23, 10.18, 3.52], "La5": [5.82, 3.58, 11.82], "La6": [10.24, 11.91, 10.28], "La7": [8.06, 4.83, 2.61], "La8": [2.68, 5.59, 10.48], "La9": [1.64, 2.22, 10.28], "La10": [10.46, 7.85, 5.32], "La11": [8.44, 8.94, 8.68], "La12": [3.69, 0.41, 1.14], "La13": [8.68, 6.9, 11.78], "La14": [6.08, 7.59, 5.55], "La15": [1.89, 1.33, 4.78], "La16": [4.69, 2.47, 7.89], "La17": [1.86, 6.72, 3.96], "La18": [10.92, 2.04, 8.06], "La19": [7.89, 3.05, 5.91], "La20": [10.48, 9.98, 0.78], "La21": [12.02, 8.44, 9.94], "La22": [5.65, 0.74, 4.33], "La23": [10.21, 0.74, 4.25], "La24": [6.44, 10.21, 0.36], "La25": [6.69, 5.4, 8.74], "La26": [4.8, 11.11, 6.89], "La27": [12.77, 10.44, 3.64], "La28": [10.15, 3.08, 11.61], "La29": [5.02, 7.0, 1.94], "La30": [11.16, 4.2, 4.68], "La31": [8.05, 9.98, 3.64], "La32": [2.45, 8.18, 7.1], "La33": [12.13, 0.87, 1.32], "La34": [2.09, 3.74, 1.67], "La35": [11.43, 6.48, 1.63], "La36": [10.75, 5.68, 8.29], "La37": [1.79, 4.49, 6.97], "La38": [4.96, 8.41, 9.93], "La39": [-0.36, 10.62, 6.63], "La40": [4.68, 4.27, 4.52], "La41": [2.13, 8.89, 0.52], "O42": [6.67, 15.31, 3.55], "O43": [10.18, 0.83, 12.66], "O44": [6.18, 3.08, 9.66], "O45": [8.02, 11.68, 11.45], "O46": [12.71, 5.19, 3.24], "O47": [3.74, 9.72, 8.36], "O48": [10.08, 10.51, 5.04], "O49": [8.19, 8.41, 5.53], "O50": [3.61, -0.27, 5.23], "O51": [4.93, 5.98, 10.16], "O52": [11.24, 11.61, 2.31], "O53": [4.13, 9.05, 5.65], "O54": [0.99, 9.72, 8.24], "O55": [7.79, 3.27, 0.75], "O56": [0.81, 8.76, 5.38], "O57": [8.37, 9.17, 1.33], "O58": [9.26, 3.05, 3.93], "O59": [9.66, 4.15, 6.99], "O60": [2.84, 3.67, 8.86], "O61": [6.36, 1.2, 6.61], "O62": [0.34, 0.31, 9.21], "O63": [3.15, 6.08, 5.79], "O64": [12.26, -0.14, 5.5], "O65": [0.18, 1.83, 3.12], "O66": [6.65, 5.93, 0.74], "O67": [6.82, 10.91, 8.23], "O68": [5.76, 1.3, 12.34], "O69": [12.46, 2.97, 6.36], "O70": [11.65, 3.73, 9.54], "O71": [9.92, 6.11, 3.69], "O72": [10.47, 8.05, 7.76], "O73": [12.19, 3.25, 0.33], "O74": [6.25, 5.93, 3.83], "O75": [5.4, -0.7, 2.39], "O76": [9.75, 11.13, 8.1], "O77": [3.37, 2.08, 2.91], "O78": [2.57, 8.07, 10.4], "O79": [2.37, 11.26, 1.96], "O80": [3.37, 2.91, 5.96], "O81": [1.17, 6.3, 8.57], "O82": [11.95, 6.03, 6.03], "O83": [6.0, 8.74, 3.21], "O84": [3.52, 5.35, 2.78], "O85": [7.18, 8.46, 10.69], "O86": [1.92, 6.2, 12.65], "O87": [3.96, 0.41, 8.9], "O88": [8.23, 12.45, 3.33], "O89": [9.57, 5.42, 0.74], "O90": [2.79, 8.46, 2.81], "O91": [9.47, 1.61, 9.86], "O92": [2.41, 12.83, 11.41], "O93": [6.44, 10.93, 5.06], "O94": [6.06, 4.38, 6.74], "O95": [6.32, 7.57, 7.95], "O96": [8.83, 6.16, 9.56], "O97": [11.71, 8.67, 2.54], "O98": [3.4, 3.55, 11.76], "O99": [4.47, 8.76, 0.38], "O100": [9.95, 9.49, 10.46], "O101": [0.57, 10.22, 11.31], "O102": [11.13, 7.52, 11.95], "O103": [4.73, -1.43, 11.38], "O104": [9.4, 1.2, 6.42], "Ti105": [7.64, 1.15, 1.41]}}, "gap_in_hse06_ev": 4.92, "gap_in_r2scan_ev": 3.86, "levels": [{"charges": "+1/0", "above_valence_edge_in_hse06_ev": 3.43, "below_conduction_edge_in_hse06_ev": 1.49, "above_valence_edge_in_r2scan_ev": 3.06}, {"charges": "0/−1", "above_valence_edge_in_hse06_ev": 4.17, "below_conduction_edge_in_hse06_ev": 0.75, "above_valence_edge_in_r2scan_ev": 3.36}], "vertical_levels": [{"from_charge": "0", "to_charge": "+1", "above_valence_edge_in_hse06_ev": 1.84, "below_conduction_edge_in_hse06_ev": 3.08}, {"from_charge": "−1", "to_charge": "0", "above_valence_edge_in_hse06_ev": 3.21, "below_conduction_edge_in_hse06_ev": 1.71}], "u_by_charge_in_hse06_ev": {"0": 0.74}, "gained_by_the_glass_itself_in_hse06_ev": 0.26, "gained_by_the_glass_itself_in_r2scan_ev": 0.03, "states_in_hse06": [{"charge": "+1", "unpaired_electrons": 0, "lowest_of_the_charges_tried_at_fermi_levels": "below 3.43 eV", "formation_energy_in_r2scan_ev": -1.58, "correction_included_in_hse06_ev": 0.02, "bonds_of_the_added_Ti": "O at 1.81, O at 1.82, O at 1.83, O at 1.86 Å", "other_minima": [{"uncorrected_energy_over_this_in_hse06_ev": 0.1, "unpaired_electrons": 0}, {"uncorrected_energy_over_this_in_hse06_ev": 0.2, "unpaired_electrons": 0}], "unpaired_electrons_tried_in_either_method": [0], "starts": {"HSE06": 4, "r²SCAN": 11}, "largest_force_ev_per_angstrom": 0.03, "relaxed_positions_of_atoms_that_moved_over_0.15_angstrom": {"La1": [8.53, 12.29, 6.39], "La2": [6.15, -0.68, 10.37], "La3": [2.69, 11.13, 9.55], "La4": [3.8, 10.07, 3.7], "La5": [5.83, 3.66, 11.64], "La6": [10.96, 12.35, 10.05], "La7": [7.76, 4.71, 2.62], "La8": [2.81, 5.71, 10.48], "La9": [1.21, 2.48, 10.25], "La10": [10.13, 7.26, 5.28], "La12": [3.69, 0.57, 1.21], "La13": [8.49, 6.96, 12.0], "La14": [5.95, 7.24, 5.63], "La15": [1.82, 1.05, 4.85], "La16": [4.74, 2.32, 8.0], "La17": [1.54, 6.64, 4.13], "La18": [10.76, 2.37, 7.83], "La19": [7.81, 3.49, 5.87], "La20": [9.67, 10.56, 0.24], "La21": [12.3, 8.57, 10.27], "La23": [9.76, 0.94, 3.37], "La24": [5.99, 10.04, 0.89], "La25": [6.98, 5.37, 8.68], "La26": [5.23, 11.0, 6.75], "La27": [12.31, 10.14, 3.6], "La28": [10.35, 3.06, 12.5], "La29": [4.65, 6.74, 1.92], "La30": [11.14, 3.88, 4.48], "La31": [8.15, 9.82, 3.73], "La32": [2.57, 8.15, 7.24], "La33": [12.37, 0.34, 1.37], "La35": [11.5, 6.69, 1.34], "La36": [10.8, 5.91, 8.41], "La37": [1.76, 4.33, 7.06], "La38": [5.17, 8.28, 9.88], "La39": [-0.31, 10.32, 6.62], "La40": [4.45, 4.17, 4.57], "La41": [2.38, 9.24, 0.35], "O42": [6.71, 15.47, 3.59], "O43": [10.45, 0.67, 12.87], "O44": [6.29, 3.23, 9.49], "O45": [8.44, 12.14, 11.23], "O46": [12.39, 5.18, 3.07], "O47": [4.15, 9.79, 8.33], "O48": [9.91, 10.66, 5.11], "O49": [7.97, 8.14, 5.15], "O50": [3.83, -0.3, 5.36], "O51": [5.15, 5.93, 10.08], "O52": [10.86, 11.24, 2.17], "O53": [4.36, 9.0, 5.7], "O54": [1.17, 9.76, 8.29], "O55": [7.7, 3.03, 0.56], "O56": [1.03, 8.63, 5.49], "O57": [8.15, 9.29, 1.36], "O58": [9.6, 3.11, 2.75], "O59": [9.24, 4.24, 7.68], "O60": [2.92, 3.63, 9.09], "O61": [6.49, 1.48, 6.5], "O62": [0.88, 0.36, 9.46], "O63": [3.03, 6.08, 5.91], "O64": [12.66, -0.7, 5.52], "O65": [0.13, 1.54, 3.07], "O66": [6.51, 5.78, 0.76], "O67": [7.34, 11.0, 8.03], "O68": [5.93, 1.0, 12.29], "O69": [12.45, 2.79, 6.2], "O70": [12.08, 4.0, 8.78], "O71": [9.09, 5.21, 4.6], "O72": [10.37, 8.11, 7.49], "O73": [12.29, 4.46, 0.18], "O74": [5.9, 5.88, 3.69], "O75": [4.82, -0.81, 2.62], "O76": [10.42, 12.43, 7.8], "O77": [3.45, 2.07, 3.07], "O78": [2.86, 8.21, 10.12], "O79": [2.1, 11.17, 1.97], "O80": [3.35, 2.78, 6.13], "O81": [1.14, 6.48, 8.66], "O82": [11.81, 5.71, 6.04], "O83": [5.59, 8.83, 2.88], "O84": [3.15, 5.27, 3.02], "O85": [7.15, 9.38, 10.71], "O86": [1.39, 7.0, 11.97], "O87": [4.45, 0.17, 8.93], "O88": [7.83, 12.8, 2.0], "O89": [9.42, 5.67, 0.97], "O90": [2.41, 8.35, 2.64], "O91": [10.7, 2.22, 10.36], "O92": [2.34, 13.7, 11.98], "O93": [6.96, 11.35, 4.86], "O94": [6.03, 4.85, 6.59], "O95": [6.58, 7.61, 7.97], "O96": [8.84, 6.63, 9.72], "O97": [11.3, 7.99, 3.39], "O98": [3.74, 4.37, 12.3], "O99": [4.55, 8.4, 0.2], "O100": [10.32, 10.01, 9.99], "O101": [0.92, 10.37, 11.31], "O102": [10.63, 7.99, 12.03], "O103": [4.26, -1.53, 11.68], "O104": [9.46, 1.78, 5.64], "Ti105": [7.45, 1.22, 0.71]}}, {"charge": "0", "unpaired_electrons": 1, "carriers": "on or beside the defect", "lowest_of_the_charges_tried_at_fermi_levels": "above 3.43 eV and below 4.17 eV", "formation_energy_in_r2scan_ev": 1.48, "bonds_of_the_added_Ti": "O at 1.89, O at 1.90, O at 1.92, O at 2.02 Å", "atoms_with_most_spin": [{"atom": "Ti105", "spin": 0.8}], "other_minima": [{"uncorrected_energy_over_this_in_hse06_ev": 0.7, "unpaired_electrons": 1}, {"uncorrected_energy_over_this_in_hse06_ev": 0.76, "unpaired_electrons": 1, "carriers": "some trapped elsewhere in the film"}], "unpaired_electrons_tried_in_either_method": [1], "starts": {"HSE06": 4, "r²SCAN": 15}, "largest_force_ev_per_angstrom": 0.023, "relaxed_positions_of_atoms_that_moved_over_0.15_angstrom": {"La1": [8.47, 12.29, 6.5], "La2": [6.15, -0.41, 10.43], "La3": [2.75, 11.15, 9.56], "La4": [3.91, 10.07, 3.67], "La6": [11.27, 12.23, 9.98], "La7": [7.78, 4.67, 2.61], "La8": [2.86, 5.73, 10.46], "La9": [1.22, 2.53, 10.29], "La10": [10.14, 7.24, 5.22], "La12": [3.72, 0.56, 1.25], "La13": [8.52, 6.96, 11.97], "La14": [5.98, 7.27, 5.64], "La15": [1.85, 1.06, 4.88], "La16": [4.73, 2.37, 8.02], "La17": [1.58, 6.62, 4.11], "La18": [10.76, 2.37, 7.88], "La19": [7.83, 3.5, 5.88], "La20": [9.68, 10.61, 0.3], "La21": [12.3, 8.58, 10.29], "La23": [9.89, 0.78, 3.66], "La24": [6.11, 10.04, 0.8], "La25": [7.0, 5.38, 8.71], "La26": [5.2, 11.02, 6.79], "La27": [12.46, 10.06, 3.54], "La28": [10.24, 2.85, 12.52], "La29": [4.72, 6.78, 1.95], "La30": [11.17, 3.85, 4.45], "La32": [2.53, 8.18, 7.24], "La33": [12.39, 0.33, 1.42], "La35": [11.48, 6.57, 1.3], "La36": [10.81, 5.93, 8.37], "La37": [1.74, 4.34, 7.05], "La38": [5.2, 8.32, 9.87], "La39": [-0.37, 10.3, 6.53], "La40": [4.47, 4.19, 4.58], "La41": [2.4, 9.2, 0.34], "O42": [6.69, 15.49, 3.63], "O43": [10.55, 0.4, 12.63], "O44": [6.32, 3.2, 9.53], "O45": [7.87, 11.66, 11.96], "O46": [12.44, 5.16, 3.09], "O47": [4.08, 9.76, 8.3], "O48": [9.79, 10.89, 5.08], "O49": [8.01, 8.15, 5.14], "O50": [3.79, -0.32, 5.36], "O51": [5.14, 5.99, 10.03], "O52": [10.98, 11.2, 2.2], "O53": [4.36, 8.98, 5.69], "O54": [1.08, 9.84, 8.28], "O55": [7.61, 2.95, 0.78], "O56": [1.02, 8.64, 5.46], "O57": [8.21, 9.26, 1.43], "O58": [9.65, 2.94, 2.81], "O59": [9.23, 4.25, 7.69], "O60": [2.92, 3.68, 9.07], "O61": [6.48, 1.52, 6.54], "O62": [1.06, 0.44, 9.35], "O63": [3.02, 6.08, 5.92], "O64": [12.56, -0.68, 5.42], "O65": [0.24, 1.57, 3.09], "O66": [6.51, 5.77, 0.78], "O67": [7.3, 11.02, 8.17], "O68": [5.75, 1.19, 12.22], "O69": [12.44, 2.79, 6.22], "O70": [12.08, 4.03, 8.82], "O71": [9.13, 5.19, 4.58], "O72": [10.36, 8.17, 7.44], "O73": [12.19, 4.31, 0.27], "O74": [5.94, 5.88, 3.73], "O75": [4.95, -0.81, 2.61], "O76": [10.44, 12.39, 7.81], "O77": [3.46, 2.06, 3.1], "O78": [2.86, 8.23, 10.13], "O79": [2.19, 11.13, 1.93], "O80": [3.35, 2.8, 6.14], "O81": [1.13, 6.54, 8.64], "O82": [11.82, 5.72, 6.03], "O83": [5.69, 8.83, 2.92], "O84": [3.2, 5.27, 2.99], "O85": [7.31, 8.93, 10.8], "O86": [1.42, 6.93, 11.98], "O87": [4.43, 0.22, 8.93], "O88": [7.96, 12.81, 2.53], "O89": [9.42, 5.54, 0.96], "O90": [2.48, 8.34, 2.66], "O91": [10.76, 2.13, 10.35], "O92": [2.36, 13.65, 11.96], "O93": [6.83, 11.29, 5.04], "O94": [6.05, 4.84, 6.63], "O95": [6.61, 7.63, 7.98], "O96": [8.91, 6.59, 9.68], "O97": [11.38, 7.93, 3.37], "O98": [3.69, 4.31, 12.23], "O99": [4.54, 8.42, 0.21], "O100": [10.3, 10.05, 10.06], "O101": [1.01, 10.41, 11.26], "O102": [10.67, 7.94, 12.01], "O103": [4.43, -1.51, 11.59], "O104": [9.46, 1.78, 5.78], "Ti105": [7.17, 1.15, 1.17]}}, {"charge": "−1", "unpaired_electrons": 0, "carriers": "on or beside the defect", "lowest_of_the_charges_tried_at_fermi_levels": "above 4.17 eV", "formation_energy_in_r2scan_ev": 4.84, "correction_included_in_hse06_ev": 0.1, "bonds_of_the_added_Ti": "O at 1.91, O at 1.93, O at 1.95, O at 2.05 Å", "other_minima": [{"uncorrected_energy_over_this_in_hse06_ev": 0.55, "unpaired_electrons": 0}, {"uncorrected_energy_over_this_in_hse06_ev": 0.55, "unpaired_electrons": 2}, {"uncorrected_energy_over_this_in_hse06_ev": 0.91, "unpaired_electrons": 2, "carriers": "some trapped elsewhere in the film"}], "unpaired_electrons_tried_in_either_method": [0, 2], "starts": {"HSE06": 5, "r²SCAN": 17}, "largest_force_ev_per_angstrom": 0.031, "relaxed_positions_of_atoms_that_moved_over_0.15_angstrom": {"La1": [8.48, 12.29, 6.45], "La2": [6.17, -0.54, 10.42], "La3": [2.76, 11.15, 9.56], "La4": [3.81, 10.05, 3.69], "La5": [5.82, 3.63, 11.65], "La6": [11.29, 12.23, 9.97], "La7": [7.73, 4.68, 2.6], "La8": [2.83, 5.74, 10.46], "La9": [1.19, 2.54, 10.31], "La10": [10.11, 7.21, 5.22], "La12": [3.85, 0.66, 1.19], "La13": [8.49, 6.98, 11.96], "La14": [5.94, 7.27, 5.59], "La15": [1.84, 1.05, 4.87], "La16": [4.72, 2.33, 8.03], "La17": [1.54, 6.61, 4.12], "La18": [10.74, 2.37, 7.86], "La19": [7.8, 3.48, 5.89], "La20": [9.6, 10.65, 0.29], "La21": [12.28, 8.59, 10.3], "La22": [5.67, 0.81, 4.16], "La23": [9.84, 0.81, 3.57], "La24": [6.04, 10.03, 0.84], "La25": [6.97, 5.41, 8.67], "La26": [5.2, 11.02, 6.75], "La27": [12.36, 10.07, 3.54], "La28": [10.15, 2.83, 12.49], "La29": [4.65, 6.75, 1.93], "La30": [11.14, 3.83, 4.45], "La32": [2.52, 8.17, 7.25], "La33": [12.45, 0.34, 1.41], "La34": [1.96, 3.66, 1.68], "La35": [11.44, 6.56, 1.29], "La36": [10.8, 5.93, 8.38], "La37": [1.73, 4.33, 7.07], "La38": [5.17, 8.32, 9.87], "La39": [-0.37, 10.29, 6.53], "La40": [4.45, 4.17, 4.59], "La41": [2.37, 9.2, 0.35], "O42": [6.69, 15.51, 3.69], "O43": [10.61, 0.41, 12.61], "O44": [6.3, 3.29, 9.46], "O45": [7.74, 11.6, 12.03], "O46": [12.39, 5.16, 3.09], "O47": [4.08, 9.76, 8.3], "O48": [9.81, 10.83, 5.06], "O49": [7.99, 8.13, 5.12], "O50": [3.77, -0.33, 5.36], "O51": [5.1, 6.0, 10.0], "O52": [10.92, 11.22, 2.18], "O53": [4.33, 8.97, 5.71], "O54": [1.07, 9.85, 8.29], "O55": [7.49, 3.02, 0.82], "O56": [1.03, 8.64, 5.46], "O57": [8.17, 9.25, 1.43], "O58": [9.64, 2.96, 2.75], "O59": [9.23, 4.26, 7.69], "O60": [2.9, 3.67, 9.1], "O61": [6.49, 1.5, 6.56], "O62": [1.07, 0.45, 9.37], "O63": [2.99, 6.08, 5.94], "O64": [12.56, -0.69, 5.44], "O65": [0.23, 1.58, 3.08], "O66": [6.48, 5.82, 0.75], "O67": [7.34, 11.0, 8.1], "O68": [5.78, 1.22, 11.94], "O69": [12.43, 2.78, 6.22], "O70": [12.06, 4.03, 8.82], "O71": [9.1, 5.16, 4.58], "O72": [10.35, 8.16, 7.43], "O73": [12.13, 4.3, 0.27], "O74": [5.88, 5.87, 3.7], "O75": [4.79, -0.88, 2.62], "O76": [10.45, 12.39, 7.78], "O77": [3.4, 2.07, 3.11], "O78": [2.83, 8.23, 10.12], "O79": [2.05, 11.03, 1.98], "O80": [3.34, 2.79, 6.17], "O81": [1.1, 6.53, 8.66], "O82": [11.8, 5.7, 6.03], "O83": [5.62, 8.8, 2.95], "O84": [3.15, 5.24, 3.02], "O85": [7.27, 8.99, 10.76], "O86": [1.37, 6.94, 11.96], "O87": [4.44, 0.18, 8.91], "O88": [7.94, 12.82, 2.47], "O89": [9.38, 5.56, 0.93], "O90": [2.45, 8.28, 2.64], "O91": [10.72, 2.12, 10.32], "O92": [2.4, 13.7, 11.98], "O93": [6.85, 11.29, 4.99], "O94": [6.04, 4.9, 6.58], "O95": [6.59, 7.66, 7.95], "O96": [8.88, 6.61, 9.67], "O97": [11.32, 7.92, 3.37], "O98": [3.68, 4.36, 12.27], "O99": [4.5, 8.4, 0.19], "O100": [10.27, 10.07, 10.06], "O101": [1.02, 10.42, 11.25], "O102": [10.63, 7.96, 12.01], "O103": [4.38, -1.53, 11.61], "O104": [9.47, 1.79, 5.73], "Ti105": [7.06, 1.19, 1.13]}}]}